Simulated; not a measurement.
{"formula": "Cs5SiAs3", "space_group": "Pnma", "property": "band gap under pressure", "method": {"name": "r²SCAN+rVV10, from cells of slightly less and more volume with the shape and atoms relaxed, at 0 K", "program": "dft", "known_error": "In our tests of r²SCAN on nine mostly stiff crystals without moments, the gap's dE/d ln V was on average 1.0 eV from the measured one and its dE/dP 7 meV per GPa, though a soft crystal's error per GPa can be many times that."}, "caution": "Some of these results are doubtful; see the notes after them.", "values": {"gap_slope_with_pressure_meV_per_GPa": 23.3, "gap_slope_with_log_volume_eV": -0.41, "least_direct_gap_slope_with_log_volume_eV": null, "hydrostatic_bulk_modulus_GPa": 17.5}, "structure": {"cell": {"a": 14.36, "b": 6.036, "c": 15.711}, "sites": [["Cs", "4c", 0.0502, 0.25, 0.1586], ["Cs", "4c", 0.0643, 0.25, 0.455], ["Cs", "4c", 0.1231, 0.25, 0.6883], ["Cs", "4c", 0.2788, 0.25, 0.2986], ["Cs", "4c", 0.3554, 0.25, 0.5513], ["Si", "4c", 0.261, 0.25, 0.9353], ["As", "4c", 0.103, 0.25, 0.915], ["As", "4c", 0.3084, 0.25, 0.0742], ["As", "4c", 0.3665, 0.25, 0.8248]], "relaxed_in": "r²SCAN+rVV10", "starting_structure": "a measured one from the Crystallography Open Database"}, "ground_state": {"method": "r²SCAN+rVV10", "program": "dft", "energy_above_hull_meV_per_atom": 0, "band_gap_eV": 0.96, "magnetic_order": "none"}, "notes_on_the_results": {"notes": ["With 2% less and more volume (steps of 0.02 in ln V), and the shape and atoms relaxed, the pressure changes by +0.37 and −0.33 GPa, which is a bulk modulus of 17.5 GPa. Each 1% of volume changes a by 0.31%, b by 0.20% and c by 0.49%.", "The r²SCAN+rVV10 gap changes by +9 meV when squeezed and by −8 meV when stretched, so dE/d ln V is −0.41 eV and dE/dP is 23.3 meV per GPa.", "The least direct gap changes by +38 meV when squeezed and by −62 meV when stretched. Those make no single slope. The squeezed side alone gives a dE/d ln V of −1.92 eV and the stretched side −3.10, and neither counts as a result.", "A slope of under 1 eV in the volume is within the method's error, so even its sign is unsure.", "The remaining notes are on the crystal's structure and ground state.", "At its size, the gap in r²SCAN+rVV10 is typically 20 to 40% too narrow, by our tests, and can be under half the real one."]}, "run_times": {"this_property": ["r²SCAN+rVV10 relaxation in a fixed cell, 6 runs (36 atoms, 36 k-points): from 20 s (1 step) to 1.7 min (5 steps) on 16 vCPUs, summing to 5.8 min.", "r²SCAN+rVV10 single point with band energies, 3 runs (36 atoms, 20 k-points, bands at 19 k-points): 28 to 38 s each on 16 vCPUs (Intel Xeon), summing to 95 s.", "Together these used 2.0 vCPU-hours."]}}